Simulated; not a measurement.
{"formula": "K3AlAs2", "space_group": "P-1", "property": "point defect", "of": {"defect": "Mg on Al's site", "site": ["Al", "2i", 0.4287, 0.2815, 0.0771]}, "method": {"name": "r²SCAN+rVV10 supercell at one k-point, searched from several starting structures in PBEsol, corrected for its size, and set against HSE06's band edges", "program": "VASP 6.6.1, with our DFT code for the band edges and the permittivity, and pydefect 0.10.1 for the correction", "known_error": "Twenty-four acceptors' levels were 0.26 eV from measured ones on average, and mostly too deep, and localised holes were up to 0.8 eV too deep; formation energies were 0.5 eV off for Schottky and Frenkel pairs, nearly all in halides, and a like calculation of neutral oxygen vacancies was 0.8 eV off."}, "notes": ["Charges from +1 to −1 were calculated, in a supercell of 96 atoms whose images lie 12.6 Å apart. There, at one mean-value k-point, away from Γ, VASP relaxed twelve defect structures with PBEsol, and then, with r²SCAN+rVV10, the best at each charge that the defect held. A relaxation stops, often at its first step in the second functional, once it is predicted to gain under 4 meV more in the first or 8 meV in the second, and that gain is counted. One that runs out of steps may have up to 50 meV left. The size correction (after Kumagai and Oba) uses a static permittivity of 9.0 to 13.5 by axis. Of three sites it is on the one that is lowest at a charge of −1, by 0.50 and 0.57 eV in PBEsol. Its other charges were started only there, and on another site its levels may differ. Of the four sites that Al has, only three were calculated.", "Only the nearest neighbours are listed, so longer bonds may be left out."], "caution": "Some of these results are doubtful; see the notes after them.", "values": {"host_band_gap_eV": 1.16, "stable_charges": [0, -1], "further_charges_may_be_stable": true, "transition_levels": [{"charges": "0/-1", "above_valence_band_eV": 0.36, "below_conduction_band_eV": 0.79}], "formation_energy_with_fermi_level_at_valence_band_top_eV": {"0": 0.54, "-1": 0.9}, "formation_energy_with_fermi_level_in_mid_gap_eV": 0.33, "growth_for_these_energies": {"favours_the_defect": "most", "chemical_potentials_from_elements_at_0_K_eV": {"Mg": -1.35, "Al": -1.13}, "in_equilibrium_with": ["solid K₆AlAs₃ (structure by analogy)", "solid K₅As₄ from the Materials Project", "solid KMgAs from the Materials Project"]}, "unpaired_electrons": {"0": 1, "-1": 0}}, "structure": {"cell": {"a": 8.983, "b": 12.05, "c": 15.443, "alpha": 96.96, "beta": 106.77, "gamma": 108}, "sites": [["K", "2i", 0.0122, 0.2611, 0.317], ["K", "2i", 0.0182, 0.101, 0.6941], ["K", "2i", 0.0698, 0.3923, 0.5897], ["K", "2i", 0.1531, 0.5812, 0.9757], ["K", "2i", 0.1701, 0.0747, 0.1562], ["K", "2i", 0.2157, 0.5809, 0.257], ["K", "2i", 0.3061, 0.8743, 0.9796], ["K", "2i", 0.3323, 0.7443, 0.6179], ["K", "2i", 0.3847, 0.3994, 0.8519], ["K", "2i", 0.3994, 0.8793, 0.4155], ["K", "2i", 0.4198, 0.0698, 0.7543], ["K", "2i", 0.4643, 0.4178, 0.3086], ["Al", "2i", 0.0867, 0.2318, 0.9468], ["Al", "2i", 0.1683, 0.1109, 0.5098], ["Al", "2i", 0.4173, 0.3559, 0.5088], ["Al", "2i", 0.4287, 0.2815, 0.0771], ["As", "2i", 0.1337, 0.9061, 0.54], ["As", "2i", 0.172, 0.7942, 0.1586], ["As", "2i", 0.2269, 0.373, 0.0948], ["As", "2i", 0.2775, 0.1284, 0.9315], ["As", "2i", 0.2852, 0.5112, 0.4614], ["As", "2i", 0.3023, 0.6635, 0.8147], ["As", "2i", 0.3071, 0.1582, 0.3916], ["As", "2i", 0.3661, 0.2797, 0.646]], "relaxed_in": "r²SCAN+rVV10", "starting_structure": "a measured one from the Crystallography Open Database"}, "ground_state": {"method": "r²SCAN+rVV10", "program": "our DFT code", "energy_above_hull_meV_per_atom": 0, "magnetic_order": "none"}, "notes_on_the_results": {"notes": ["Aligned by the mean electrostatic potential, HSE06's valence-band top lies 0.24 eV below r²SCAN+rVV10's, and its conduction-band bottom 0.10 eV above r²SCAN+rVV10's, whose gap is 0.81 eV with the supercell's settings. Unless it is said below, a deep level stays put while those edges move, so its depth changes by that edge's shift.", "At the level (0/−1) the hole is localised on a single As (one with 2 Al and 7 K neighbours), though it is at the point of spreading. Its energy is taken from the orbital that it empties, in the distorted cell with that orbital filled, since r²SCAN would spread it out, and moves with the valence-band top from r²SCAN to HSE06. In our tests holes that spread this far over their neighbours came out 0.2 to 0.3 eV too deep in a cell of the usual size. It isn't known whether the defect can turn positive, since no starting structure put a second hole into the first one's distortion.", "At a charge of −1, it has 3 As at 2.52 to 2.64 Å and 1 Al at 3.04 Å, where Al had 3 As at 2.34 to 2.45 Å and 1 Al at 2.97 Å. At a charge of 0 the defect has the localised hole. 32% of its orbital is on one As, with 27% in all on three more As, up to 7.5 Å away. The first As's 2 bonds to Al, of 2.51 Å, hardly change, and its 7 bonds to K, of 3.28 to 3.54 Å, lengthen by between 0.04 and 0.18 Å.", "The following capture's numbers are only for information, and aren't settled, since the carrier is loosely trapped, and in GaN such a one's emission came out 0.8 eV too low. At a charge of 0 the defect can capture an electron from the conduction-band bottom, which frees 0.79 eV. The atoms then move, by 2.8 amu^½ Å in mass-weighted distance, and give 0.37 eV to phonons, so the emission peaks at 0.42 eV. Of that relaxation, 0.12 eV is the correction for the cell's size, mostly for the ions' polarisation beyond it. The motion and its forces are only those within the cell. By the forces that set off that motion, the phonons' mean energy is 23 meV, and so the Huang–Rhys factor is 16. That makes the band 0.22 eV wide at half its height in the cold, and 0.33 eV at 300 K. The two states' parabolas cross 0.12 eV up, which is the classical barrier to capture without light. Any error in HSE06's gap passes into these energies.", "With the Fermi level at the valence-band top, the formation energy is 1.60 eV at a charge of +1. By these runs that charge is never stable, and in a larger cell the defect may not keep it.", "With the Fermi level less than 0.25 eV below the conduction-band bottom its energy is below zero, so it would form until it had pushed the Fermi level back.", "Another form of this crystal is 3 meV per atom lower, so this one may be unstable to a distortion that this supercell can't hold.", "The remaining notes are on the crystal's structure and ground state.", "At its size, the gap in r²SCAN+rVV10 is typically 20 to 40% too narrow, by our tests, and can be under half the real one."]}, "run_times": {"this_property": ["Our DFT code, r²SCAN single point, 2 runs (48 atoms): 19 s (8 k-points) and 29 s (30 k-points) on 16 vCPUs.", "Our DFT code, r²SCAN single point with band energies, 3 runs (48 atoms, 18 k-points): from 20 s (bands at 7 k-points) to 2.4 min (bands at 94 k-points) on 16 vCPUs, summing to 3.6 min.", "Our DFT code, HSE06 single point (48 atoms, 4 k-points): 14 min on 32 vCPUs (Intel Xeon).", "Our DFT code, r²SCAN DFPT Γ-point phonons, permittivity and Born charges with their ground state (48 atoms, 18 k-points, further k-points of its own for the field's response): 93 min on 16 vCPUs (Intel Xeon).", "pydefect, finite-size charge corrections, 14 runs: 2 to 3 s each on 4 vCPUs (AMD EPYC), summing to 31 s.", "Its runs, timed or not, include those on the perfect crystal, and any on an element, but not those behind its hull of competing phases."]}}